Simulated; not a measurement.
{"material": "Al0.75Sc0.25N with Zr on 6.25% of the cation sites and compensating vacancies on 2.08% of the cation sites, as a (0001) film at -2% biaxial strain", "wanted": "its permittivity, stiffness and piezoelectric constants", "series": ["Al0.75Sc0.25N with 3 X on cation sites and 1 cation vacancy, in a cell of 48 formula units, as a film at -2% strain: the element X changes", "Al0.75Sc0.25N with 3 Zr on cation sites and 1 cation vacancy, in a cell of 48 formula units, as a film: the strain changes"], "method": "Plane-wave PAW DFT in our DFT code, at 0 K, in a neutral periodic cell of 48 formula units, Al32Sc12Zr3N48, with a smooth cutoff centred at 570 eV (510 in HSE06). Structures were searched with the learned potential PET-MAD, and relaxed on the forces of r²SCAN+rVV10. The cations are in one fixed quasi-random arrangement. Vacancies and guest anions are on the lowest sites that a search of the stress-free phase found. The film is a bulk cell with no surfaces, whose plane is held at this strain from the same composition's stress-free wurtzite phase (positive is tensile). Its height is free. Values in r²SCAN, PBEsol and LDA are each relaxed again in that functional, on its own lattice. Gaps are between the last filled and the first empty level on four k-points that include Γ, after a search for lower electronic states, and HSE06's are on the r²SCAN+rVV10 structures. Optical permittivities and Born charges are by perturbation theory, on k-points that our DFT code refines. The ions' harmonic response, the stiffness and the Berry phases are by finite differences on the k-point (¼, ¼, ¼).", "definitions": "Permittivities are relative and at fixed strain, stiffnesses are at fixed field, and piezoelectric constants are the proper ones. All are those of one domain, with no part from moving walls, hopping defects or a change of phase. Axis 3 is c, from a cation to the anion that it bonds along c, and the tensors are averaged about it. d33f = e33/C33 and e31f = e31 − e33·C13/C33 are a clamped film's, kt² = e33²/(e33² + ε₀·ε33·C33), and the sound speed is the longitudinal one at open circuit. Stiffnesses are the slopes of the stress in the strained state, and C13 is that of σ3. The effective polar frequency is that at which one vibration with all the Born charges' strength would give the ions' part of the permittivity. The shifts are means along axis 3, for a field or a strain along it, and linearity is tested only there. Coordinations are Hoppe's effective ones.", "known_errors": ["Mean errors of r²SCAN+rVV10 against measurements at room temperature, with marks that were set beforehand: undoped wurtzites' stiffness, 5% on 15 values (mark 10%); undoped wurtzites' piezoelectric constants, 17% on 6 values (mark 20%); undoped wurtzites' static permittivity, 8% on 5 values (mark 15%); AlScN's stiffness, 5% on 14 values (mark 10%) and 8% on 6 changes with doping (mark 50%); AlScN's piezoelectric constants e, 10% on 11 values (mark 20%) and 22% on 2 changes with doping (mark 50%); AlScN's piezoelectric constants d, 13% on 7 values (mark 30%); d33 in wurtzite alloys other than AlScN, 57% on 4 values (mark 30%), which misses; their gain in d33, 37% on 6 changes with doping (mark 50%); AlN alloys' coupling, 36% on 7 values (mark 30%) and 65% on 2 changes with doping (mark 50%), which misses; AlN alloys' sound speed, 6% on 5 values (mark 7%) and 20% on 3 changes with doping (mark 50%); AlN alloys' static permittivity, 19% on 8 values (mark 20%); wurtzites' optical permittivity, 12% on 11 values (mark 10%) and 37% on 5 changes with doping (mark 50%), which misses.", "For AlN and its alloys alone, the sizes were off by these amounts: static permittivity −35 to +15% (9 values); constants e −13 to +24% (14 values); constants d −22 to +28% (9 values); coupling −4 to +94% (7 values); stiffness −16 to +14% (19 values); optical permittivity −6 to −3% (3 values).", "Most alloys' measured values are films' or resonators', and laboratories differ by up to about half, so that error may not all be the method's. Strained films, GaN's piezoelectric constants and hosts other than AlN, GaN and ZnO weren't checked against measurements.", "Against denser k-meshes, in three alloys, the semilocal permittivities, stiffnesses and e33 moved by 0.2% at most, and the shears' e by under 2%.", "In 8 polar cells VASP, along our DFT code's patterns of shifts, differed on average by 12.6% in the ions' part of ε33, 1.2% in e33 and 0.3% in C33.", "In 12 nitride alloys, the standard deviation between two or three quasi-random arrangements was 0 to 8% in e33, 1 to 12% in d33f and 0 to 5% in ε33."], "phases": {"wurtzite": {"static_permittivity_33": {"r²SCAN+rVV10": 13.81, "r²SCAN": 13.81, "PBEsol": 14.8, "LDA": 14.58}, "static_permittivity_11": {"r²SCAN+rVV10": 9.46, "r²SCAN": 9.49, "PBEsol": 10.05, "LDA": 9.88}, "optical_permittivity_33": {"r²SCAN+rVV10": 5.28, "r²SCAN": 5.26, "PBEsol": 5.8, "LDA": 5.75}, "optical_permittivity_11": {"r²SCAN+rVV10": 5.03, "r²SCAN": 5.0, "PBEsol": 5.47, "LDA": 5.43}, "e33_C_per_m2": {"r²SCAN+rVV10": 2.25, "r²SCAN": 2.14, "PBEsol": 2.4, "LDA": 2.55}, "e31_C_per_m2": {"r²SCAN+rVV10": -0.74, "r²SCAN": -0.71, "PBEsol": -0.75, "LDA": -0.78}, "e15_C_per_m2": {"r²SCAN+rVV10": -0.37, "r²SCAN": -0.35, "PBEsol": -0.37, "LDA": -0.38}, "d33f_pm_per_V": {"r²SCAN+rVV10": 9.14, "r²SCAN": 8.66, "PBEsol": 10.88, "LDA": 11.13}, "e31f_C_per_m2": {"r²SCAN+rVV10": -1.94, "r²SCAN": -1.83, "PBEsol": -2.15, "LDA": -2.3}, "thickness_coupling_kt2_percent": {"r²SCAN+rVV10": 14.4, "r²SCAN": 13.2, "PBEsol": 16.6, "LDA": 18.0}, "C33_GPa": {"r²SCAN+rVV10": 246, "r²SCAN": 247, "PBEsol": 220, "LDA": 229}, "C11_GPa": {"r²SCAN+rVV10": 319, "r²SCAN": 319, "PBEsol": 300, "LDA": 313}, "C12_GPa": {"r²SCAN+rVV10": 170, "r²SCAN": 167, "PBEsol": 164, "LDA": 174}, "C13_GPa": {"r²SCAN+rVV10": 131, "r²SCAN": 129, "PBEsol": 129, "LDA": 137}, "C44_GPa": {"r²SCAN+rVV10": 91, "r²SCAN": 91, "PBEsol": 85, "LDA": 89}, "sound_speed_along_c_km_per_s": {"r²SCAN+rVV10": 8.92, "r²SCAN": 8.9, "PBEsol": 8.57, "LDA": 8.69}, "gap_eV": {"r²SCAN+rVV10": 2.72, "r²SCAN": 2.73, "PBEsol": 2.39, "LDA": 2.39, "HSE06": 3.53}, "lattice_constants_A": {"r²SCAN+rVV10": [3.21, 5.044], "r²SCAN": [3.213, 5.058], "PBEsol": [3.218, 5.031], "LDA": [3.195, 4.981]}, "what_explains_them_in_r²SCAN+rVV10": {"c_over_a": 1.571, "mean_u": 0.3935, "least_and_most_buckling_of_a_column_A": [0.07, 0.66], "volume_per_cation_site_A3": 22.51, "density_g_per_cm3": 3.61, "by_element": {"Al": {"coordination": 4.0, "bond_A": 1.888, "bader_charge_e": 2.5, "born_charge_11_33_e": [2.64, 2.73], "shift_against_N_pm_per_MV_per_cm": 0.25, "shift_against_N_pm_per_percent_of_strain": 0.84}, "Sc": {"coordination": 4.0, "bond_A": 2.064, "bader_charge_e": 1.88, "born_charge_11_33_e": [3.04, 3.3], "shift_against_N_pm_per_MV_per_cm": 0.49, "shift_against_N_pm_per_percent_of_strain": 2.55}, "Zr": {"coordination": 4.4, "bond_A": 2.091, "bader_charge_e": 2.31, "born_charge_11_33_e": [3.91, 4.61], "shift_against_N_pm_per_MV_per_cm": 0.6, "shift_against_N_pm_per_percent_of_strain": 1.37}, "N": {"coordination": 3.7, "bond_A": 1.927, "bader_charge_e": -2.28, "born_charge_11_33_e": [-2.76, -2.93]}}, "mean_stress_in_the_plane_GPa": -6.6, "vacancies'_and_guest_anions'_sites": [{"what": "cation vacancy", "bonded_sites": ["N", "N", "N", "N"], "nearest_dopant_A": 3.1}], "effective_polar_frequency_11_33_per_cm": [624, 476], "ions'_part_of_the_permittivity_33": {"linear": 8.53, "between fields of ±1 MV/cm": 8.52}, "with_the_ions_clamped": {"e33_C_per_m2": -0.56, "C33_GPa": 404}, "ions'_part_of_e33_C_per_m2": {"linear": 2.81, "between strains of ±0.5%": 2.81}}}}, "changes": {"from": "Al0.75Sc0.25N with Zr on 6.25% of the cation sites and compensating vacancies on 2.08% of the cation sites, as a (0001) film at 0% biaxial strain", "the wurtzite phase's static permittivity along c": {"r²SCAN+rVV10": -1.29, "r²SCAN": -1.38, "PBEsol": -1.52, "LDA": -1.37, "methods_agree_on_the_sign": "yes"}, "the wurtzite phase's e33, in C/m²": {"r²SCAN+rVV10": -0.44, "r²SCAN": -0.51, "PBEsol": -0.51, "LDA": -0.46, "methods_agree_on_the_sign": "yes"}, "the wurtzite phase's d33 with its plane clamped, in pm/V": {"r²SCAN+rVV10": -3.11, "r²SCAN": -3.41, "PBEsol": -4.2, "LDA": -3.86, "methods_agree_on_the_sign": "yes"}, "the wurtzite phase's thickness coupling kt², in %": {"r²SCAN+rVV10": -5.4, "r²SCAN": -6.0, "PBEsol": -6.7, "LDA": -6.2, "methods_agree_on_the_sign": "yes"}, "the wurtzite phase's C33, in GPa": {"r²SCAN+rVV10": 26, "r²SCAN": 28, "PBEsol": 27, "LDA": 28, "methods_agree_on_the_sign": "yes"}}, "r²SCAN+rVV10_structure_of_the_wurtzite_phase": {"cell_A": [[9.631, 0.0, 0.0], [0.0, 11.12, 0.0], [0.0, 0.0, 10.088]], "fractional_positions": {"Al": "0.0003 0.0042 0.0034; 0.1613 0.2511 0.0027; 0.9997 0.1634 0.2522; 0.1639 0.4067 0.2486; 0.9967 0.9994 0.5039; 0.1533 0.2537 0.5013; 0.9976 0.1621 0.7558; 0.1643 0.4172 0.7560; 0.0003 0.4911 0.9987; 0.1581 0.9232 0.2584; 0.0070 0.4989 0.5049; 0.1608 0.7539 0.5135; 0.9928 0.6696 0.7536; 0.1618 0.9214 0.7508; 0.3295 0.1724 0.2657; 0.5008 0.4077 0.2641; 0.5082 0.2448 0.4973; 0.3312 0.4955 0.0073; 0.4983 0.7575 0.0007; 0.5057 0.9236 0.2611; 0.5127 0.7548 0.5038; 0.5008 0.9161 0.7468; 0.8392 0.2445 0.0043; 0.6670 0.1613 0.2571; 0.6733 0.9972 0.5061; 0.8374 0.2333 0.5037; 0.6716 0.1559 0.7511; 0.8366 0.7585 0.9985; 0.8337 0.9253 0.2584; 0.8303 0.7533 0.5064; 0.6738 0.6846 0.7532; 0.8418 0.9182 0.7493", "Sc": "0.1615 0.7511 0.9823; 0.3279 0.0033 0.0103; 0.4995 0.2508 0.0015; 0.3301 0.9942 0.4859; 0.3267 0.1672 0.7341; 0.5049 0.4169 0.7205; 0.3360 0.6733 0.2457; 0.3326 0.4981 0.4837; 0.3382 0.6668 0.7426; 0.6718 0.9943 0.9951; 0.8230 0.4087 0.2763; 0.6628 0.6704 0.2507", "Zr": "0.9994 0.6685 0.2490; 0.8377 0.4120 0.7100; 0.6716 0.5044 0.9736", "N": "0.9986 0.0024 0.1928; 0.1643 0.2447 0.1933; 0.0015 0.1589 0.4399; 0.1509 0.4103 0.4323; 0.0023 0.0025 0.6915; 0.1409 0.2602 0.6895; 0.0011 0.1657 0.9455; 0.1666 0.4167 0.9464; 0.0032 0.4908 0.1878; 0.1637 0.7666 0.1879; 0.0001 0.6652 0.4550; 0.1441 0.9076 0.4426; 0.0163 0.5129 0.6932; 0.1520 0.7574 0.7063; 0.9803 0.6538 0.9450; 0.1555 0.9274 0.9365; 0.3303 0.0044 0.2274; 0.4994 0.2424 0.2100; 0.3260 0.1793 0.4567; 0.5024 0.4028 0.4485; 0.3310 0.9856 0.6934; 0.5177 0.2359 0.6863; 0.3195 0.1740 0.9404; 0.4867 0.4215 0.9348; 0.3321 0.4857 0.2008; 0.4978 0.7719 0.1851; 0.3332 0.6883 0.4574; 0.5174 0.9163 0.4457; 0.3185 0.4925 0.6875; 0.5154 0.7573 0.6905; 0.3452 0.6588 0.9563; 0.4922 0.9122 0.9329; 0.6679 0.0011 0.2019; 0.8322 0.2370 0.1945; 0.6717 0.1592 0.4444; 0.8527 0.4003 0.4849; 0.6710 0.9934 0.6986; 0.8330 0.2239 0.6900; 0.6795 0.1698 0.9373; 0.8505 0.4013 0.9379; 0.6539 0.4899 0.1865; 0.8369 0.7680 0.1856; 0.6725 0.6846 0.4439; 0.8366 0.9184 0.4471; 0.6762 0.5199 0.7475; 0.8383 0.7560 0.6945; 0.6681 0.6928 0.9475; 0.8533 0.9141 0.9358"}}, "run_times": ["one phase's search with PET-MAD, and its r²SCAN+rVV10 relaxations in our DFT code, 2 runs (95 atoms): 313 to 456 s each on 8 vCPUs (AMD EPYC).", "one phase's r²SCAN+rVV10 relaxations in our DFT code as a clamped film, with starts and steps from PET-MAD (95 atoms): 270 s on 8 vCPUs (Intel Xeon).", "r²SCAN+rVV10 relaxations and responses to fields and strains, for 1 phase, in our DFT code (95 atoms): 1,104 s on 16 vCPUs (Intel Xeon).", "the phases relaxed again in r²SCAN, in our DFT code, with steps from PET-MAD (95 atoms): 95 s on 8 vCPUs (Intel Xeon).", "r²SCAN relaxations and responses to fields and strains, for 1 phase, in our DFT code (95 atoms): 518 s on 16 vCPUs (AMD EPYC).", "the phases relaxed again in PBEsol, in our DFT code, with steps from PET-MAD (95 atoms): 80 s on 8 vCPUs (Intel Xeon).", "PBEsol relaxations and responses to fields and strains, for 1 phase, in our DFT code (95 atoms): 526 s on 16 vCPUs (Intel Xeon).", "the phases relaxed again in LDA, in our DFT code, with steps from PET-MAD (95 atoms): 100 s on 8 vCPUs (Intel Xeon).", "LDA relaxations and responses to fields and strains, for 1 phase, in our DFT code (95 atoms): 549 s on 16 vCPUs (Intel Xeon).", "HSE06 single points in our DFT code, with a search for lower electronic states (95 atoms): 339 s on 16 vCPUs (Intel Xeon)."]}